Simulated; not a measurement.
{"formula": "Ag3AsSe3", "space_group": "R3c", "property": "infrared spectrum", "method": {"name": "r²SCAN, from the harmonic vibrations at Γ and the Born charges", "program": "dft", "known_error": "In our tests of r²SCAN on 200 measured infrared and Raman lines of 41 crystals, half of the frequencies were within 1.6% and nine in ten within 7%, soft ones worst, but no intensity was compared with a measurement."}, "notes": ["By symmetry, the optical modes are 6A1 + 13E, seen in both Raman and infrared spectra; and 7A2, seen in neither.", "Only a few kinds of bond are examined in naming a mode's motion, so it may also stretch others.", "The lines are at their harmonic, transverse frequencies, and a negative one is imaginary. Stability away from Γ wasn't calculated. Intensities are areas, averaged over directions and for a mole of the formula as it's written. A relative one has the largest as 100, and is null where symmetry forbids the line. Brackets give the direction of the field that is absorbed. Only the main shares of the kinetic energy are given.", "The remaining notes are on the crystal's structure and ground state.", "A real form can lie above another if it is made at high pressure or temperature. DFT can also misrank two forms, as r²SCAN puts rutile above anatase, and hcp Co above bcc.", "r²SCAN puts Cu's and Ag's filled d levels too high, so such a compound's gap is typically 0.6 to 1.1 eV too narrow, and can close."], "caution": "Some of these results are doubtful; see the notes after them.", "structure": {"cell": {"a": 11.389, "c": 8.957}, "sites": [["Ag", "18b", 0.0306, 0.4071, 0], ["As", "6a", 0, 0, 0.1219], ["Se", "18b", 0.2132, 0.4517, 0.6569]], "relaxed_in": "r²SCAN", "starting_structure": "a measured one from the Crystallography Open Database"}, "values": {"infrared_active_lines": 19, "strongest_line_cm-1": 227, "its_intensity_km_per_mol": 243, "total_intensity_km_per_mol": 516, "highest_polar_longitudinal_frequency_cm-1": 244, "lines": [{"frequency_cm-1": -12, "symmetry": "A2", "relative_intensity": null, "raman_active": false, "kinetic_energy": "Ag 98%"}, {"frequency_cm-1": -6, "symmetry": "E (⊥ c)", "relative_intensity": 2, "raman_active": true, "kinetic_energy": "Ag 83%, Se 16%"}, {"frequency_cm-1": 24, "symmetry": "E (⊥ c)", "relative_intensity": 2, "raman_active": true, "kinetic_energy": "Ag 89%"}, {"frequency_cm-1": 27, "symmetry": "A1 (∥ c)", "relative_intensity": 6, "raman_active": true, "kinetic_energy": "Ag 76%, Se 18%"}, {"frequency_cm-1": 30, "symmetry": "E (⊥ c)", "relative_intensity": 6, "raman_active": true, "kinetic_energy": "Ag 80%, Se 17%"}, {"frequency_cm-1": 32, "symmetry": "E (⊥ c)", "relative_intensity": 2, "raman_active": true, "kinetic_energy": "Ag 90%"}, {"frequency_cm-1": 33, "symmetry": "A1 (∥ c)", "relative_intensity": 0, "raman_active": true, "kinetic_energy": "Ag 97%"}, {"frequency_cm-1": 37, "symmetry": "A2", "relative_intensity": null, "raman_active": false, "kinetic_energy": "Ag 85%, Se 15%"}, {"frequency_cm-1": 52, "symmetry": "A2", "relative_intensity": null, "raman_active": false, "kinetic_energy": "Ag 46%, Se 37%, As 17%"}, {"frequency_cm-1": 53, "symmetry": "E (⊥ c)", "relative_intensity": 0, "raman_active": true, "kinetic_energy": "Ag 54%, Se 31%"}, {"frequency_cm-1": 80, "symmetry": "E (⊥ c)", "relative_intensity": 8, "raman_active": true, "kinetic_energy": "Se 50%, Ag 30%, As 21%"}, {"frequency_cm-1": 92, "symmetry": "E (⊥ c)", "relative_intensity": 4, "raman_active": true, "kinetic_energy": "Se 55%, As 35%"}, {"frequency_cm-1": 114, "symmetry": "A1 (∥ c)", "relative_intensity": 0, "raman_active": true, "kinetic_energy": "Se 59%, As 22%, Ag 19%", "motion": "stretches Ag–Se"}, {"frequency_cm-1": 122, "symmetry": "A2", "relative_intensity": null, "raman_active": false, "kinetic_energy": "Se 45%, As 31%, Ag 25%"}, {"frequency_cm-1": 133, "symmetry": "A1 (∥ c)", "relative_intensity": 0, "raman_active": true, "kinetic_energy": "Se 71%, Ag 15%", "motion": "stretches Ag–Se"}, {"frequency_cm-1": 143, "symmetry": "E (⊥ c)", "relative_intensity": 4, "raman_active": true, "kinetic_energy": "Se 90%", "motion": "stretches Ag–Se"}, {"frequency_cm-1": 145, "symmetry": "E (⊥ c)", "relative_intensity": 0, "raman_active": true, "kinetic_energy": "Se 86%", "motion": "stretches Ag–Se"}, {"frequency_cm-1": 151, "symmetry": "A2", "relative_intensity": null, "raman_active": false, "kinetic_energy": "Se 93%", "motion": "stretches Ag–Se"}, {"frequency_cm-1": 183, "symmetry": "A1 (∥ c)", "relative_intensity": 11, "raman_active": true, "kinetic_energy": "Se 58%, Ag 41%", "motion": "stretches Ag–Se"}, {"frequency_cm-1": 183, "symmetry": "A2", "relative_intensity": null, "raman_active": false, "kinetic_energy": "Se 56%, Ag 44%", "motion": "stretches Ag–Se"}, {"frequency_cm-1": 195, "symmetry": "E (⊥ c)", "relative_intensity": 35, "raman_active": true, "kinetic_energy": "Se 51%, Ag 47%", "motion": "stretches Ag–Se"}, {"frequency_cm-1": 199, "symmetry": "E (⊥ c)", "relative_intensity": 16, "raman_active": true, "kinetic_energy": "Se 47%, Ag 40%", "motion": "stretches Ag–Se"}, {"frequency_cm-1": 227, "symmetry": "E (⊥ c)", "relative_intensity": 100, "raman_active": true, "kinetic_energy": "Se 51%, As 47%", "motion": "stretches As–Se"}, {"frequency_cm-1": 231, "symmetry": "E (⊥ c)", "relative_intensity": 0, "raman_active": true, "kinetic_energy": "Se 51%, As 48%", "motion": "stretches As–Se"}, {"frequency_cm-1": 241, "symmetry": "A1 (∥ c)", "relative_intensity": 12, "raman_active": true, "kinetic_energy": "Se 54%, As 46%", "motion": "stretches As–Se"}, {"frequency_cm-1": 248, "symmetry": "A2", "relative_intensity": null, "raman_active": false, "kinetic_energy": "Se 52%, As 46%", "motion": "stretches As–Se"}]}, "ground_state": {"method": "r²SCAN", "program": "dft", "energy_above_hull_meV_per_atom": 18, "magnetic_order": "none"}, "notes_on_the_results": {"notes": ["The Born charges, as means over directions and each element's atoms, are 1.02 for Ag, 1.56 for As and −1.54 for Se. A line's dipole needn't follow from the mean Born charges, since their principal values run from 0.54 to 2.07 for As and from −2.38 to −0.93 for Se.", "The lowest vibration at Γ, at 12i cm⁻¹, is too near zero to tell whether the crystal would distort.", "The remaining notes are on the crystal's structure and ground state.", "The crystal lies 18 meV per atom above another structure of this formula, in space group Pnma."]}, "run_times": {"this_property": ["r²SCAN DFPT Γ-point phonons, permittivity and Born charges with their ground state (14 atoms, 80 k-points, further k-points of its own for the field's response): 2.1 min on 16 vCPUs (AMD EPYC).", "r²SCAN DFPT Γ-point phonons with their ground state (14 atoms, 7×7×7 k-mesh): 3.7 min on 16 vCPUs (AMD EPYC).", "Together these used 92 vCPU-minutes."]}}